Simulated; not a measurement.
{"material": "amorphous SiO₂/largely crystalline HfO₂ with an oxide layer of 50% Tl and 50% Y", "family": "dipole layers between amorphous silica and largely crystalline hafnia", "design": {"dopant": "Y", "codopant": "Tl", "share": 50}, "added_cations_1e14_per_cm2": {"Tl": 3.63, "Y": 3.63}, "method": "Learned potentials made this structure. NEP89 quenched the two films, and PET-MAD relaxed them, and then, with every mass set to 25 u, melted the middle of the stack at 5000 K, held it at 3200 K for 4.5 ps, cooled it to 1400 K in 9 ps and then to 100 K, and relaxed it. r²SCAN at 500 eV (PAW, Γ point, dipole correction) then relaxed it for up to 12 steps, towards 0.12 eV/Å. Atoms tagged 0 stayed where the potentials put them, and those tagged 2 moved as one body. The undoped stacks' and crystalline oxides' values were calculated beforehand in the DFT code, with the same PAW files. A threshold shift is the vacuum step of a blank, which is the same stack with a layer of HfO₂, less this stack's.", "check_against_measurements": "This method missed its check: for six elements, differences between mean shifts were 0.32 V off, where 0.25 was allowed and predicting no change gives 0.44. That supports a large change's direction, and not its size. The other quantities are unchecked. No measured shift was compared for Tl. Measured with Y alone, in other stacks: −0.14 V for 0.1 nm of its oxide, and −0.22 V for 0.7 nm (Zheng et al., IEEE Transactions on Electron Devices, 2022).", "limits": "There is no silicon channel, gate metal or fixed charge, and the layer was put at the interface by hand. The potentials have no explicit long-range electrostatics. PET-MAD's energies favour large dipoles more than r²SCAN's do, so it probably exaggerates differences between layers. The slab's free faces can set its gap. The melt's height is fixed by an assumed volume for each oxide, which the added thickness mostly repeats.", "note": "This is one small glass. Its step scatters from glass to glass by 0.6 to 1.2 V, depending on the layer, so only the mean of many is a prediction. A state's shares are as the DFT code divides it among the atoms, and another division would give other shares.", "zero_of_the_shifts": "The blank only adds HfO₂ to HfO₂, which should shift nothing, yet its vacuum step lies 0.26 ± 0.05 V from that of the stack with no layer, for an unknown cause. So the zero of these shifts is unsure by about that much, and those from the blank were mostly more negative than the measured ones.", "threshold_shift_of_all_cells_V": {"mean": -0.823, "standard_error": 0.08, "cells": 124, "mean_from_the_stack_with_no_layer": -0.56}, "r2SCAN": {"vacuum_step_hafnia_less_silica_eV": 0.043, "slab_gap_eV": 3.336, "highest_filled_state_shares": {"Si": 0.0, "O": 0.81, "Hf": 0.04, "Y": 0.01, "Tl": 0.14}, "lowest_empty_state_shares": {"Si": 0.02, "O": 0.34, "Hf": 0.02, "Y": 0.07, "Tl": 0.55}, "threshold_shift_V": -1.415, "largest_force_left_eV_per_angstrom": 0.065, "dopants": {"Tl": {"effective_coordination_number": 3.26, "oxygen_bond_angstrom": 2.636, "share_of_its_oxygens_on_Si": 0.64, "share_of_its_oxygens_on_Hf": 0.43}, "Y": {"effective_coordination_number": 5.0, "oxygen_bond_angstrom": 2.221, "share_of_its_oxygens_on_Si": 0.17, "share_of_its_oxygens_on_Hf": 0.83}}, "Si_O_Si_bridges": 45, "oxygens_on_one_Si": 6, "O_O_bonds": 0}, "structure_from_the_learned_potentials": {"cell_angstrom": [10.5, 10.5, 29.0], "elements": "Si Si Si O Si O Si O O O O Si Si Si Si O O Si O Si Si O O Si O Si O O Si O O Si O Si O Si Si O Si Si Si O O O O O O O O Si O O O O Si O O O O O O O O O O O O O O O O O O Hf Hf O O O O O O O O O Hf O O O O O O O O Hf O O O Hf O Hf O O Hf O Hf Hf Hf O O O Hf O O Hf Hf O O Hf O O Hf Hf O O O Hf Hf O O Hf Hf O Hf O O O O Hf Hf O O Hf O O O Y Tl Tl O O Y O O Y O Y O O Tl Tl", "tags": "1011110001110111010111011010011010000100011100000101010010010000010101112111121121112221222121112212112211222222221122221121211112112121121212211111111111111111", "positions_angstrom": [[2.851, 6.08, 11.212], [4.583, 10.281, 6.084], [5.669, 5.853, 11.145], [0.898, 8.708, 9.797], [0.652, 8.159, 11.347], [8.231, 4.0, 10.08], [7.96, 3.932, 8.47], [3.571, 0.845, 5.326], [2.392, 4.998, 7.588], [1.222, 3.855, 13.645], [5.949, 6.691, 9.739], [7.254, 5.292, 13.626], [2.43, 1.911, 5.843], [2.902, 1.207, 11.369], [5.286, 2.717, 10.427], [2.991, 0.696, 9.816], [4.439, 0.126, 7.687], [1.303, 3.64, 12.09], [9.932, 1.533, 7.343], [8.912, 3.634, 11.531], [7.94, 0.994, 11.034], [4.3, 6.401, 11.854], [4.771, 2.489, 8.865], [1.883, 9.8, 13.509], [5.519, 4.281, 10.767], [3.667, 1.329, 8.489], [3.119, 6.458, 9.663], [2.744, 3.464, 5.415], [8.448, 7.494, 6.641], [7.279, 7.193, 17.602], [1.242, 0.43, 14.417], [3.612, 7.319, 6.371], [2.479, 4.542, 11.397], [7.721, 10.218, 5.903], [0.664, 5.128, 5.723], [2.115, 6.365, 8.42], [6.062, 6.389, 8.11], [8.808, 2.046, 11.898], [2.249, 4.91, 5.964], [8.604, 1.15, 8.196], [9.87, 1.815, 5.739], [1.607, 2.101, 11.639], [9.69, 7.491, 10.839], [8.084, 6.252, 14.618], [9.361, 3.34, 5.402], [0.924, 1.578, 5.274], [7.606, 2.42, 8.011], [9.434, 7.773, 7.919], [8.337, 8.736, 5.601], [10.266, 7.592, 9.263], [4.711, 6.505, 7.25], [4.25, 2.108, 11.529], [7.852, 10.403, 7.515], [7.474, 10.14, 11.699], [9.651, 4.77, 6.145], [9.295, 4.494, 7.718], [0.615, 6.25, 8.981], [6.132, 10.405, 5.558], [3.072, 6.178, 5.315], [8.237, 4.29, 12.825], [4.128, 8.732, 5.785], [7.008, 7.414, 7.335], [8.808, 6.131, 5.811], [6.715, 4.896, 8.1], [2.352, 7.602, 7.381], [1.726, 7.05, 11.83], [8.712, 0.802, 5.16], [0.63, 9.166, 12.593], [2.51, 1.845, 7.47], [8.884, 0.756, 9.712], [6.724, 6.2, 12.316], [10.436, 4.088, 11.354], [8.646, 1.711, 23.767], [3.332, 7.127, 19.65], [8.372, 10.427, 19.654], [9.669, 3.373, 18.25], [10.495, 5.371, 16.424], [8.616, 3.462, 21.813], [3.533, 2.473, 15.372], [1.726, 6.605, 18.573], [0.962, 8.697, 23.841], [2.083, 8.757, 19.936], [7.287, 5.13, 19.631], [4.64, 3.309, 17.988], [4.77, 5.199, 22.297], [8.65, 8.703, 23.777], [8.613, 10.45, 21.821], [4.2, 7.484, 17.835], [5.89, 3.452, 22.001], [3.4, 1.703, 23.779], [8.619, 6.961, 21.811], [7.034, 10.393, 17.984], [0.646, 6.955, 22.011], [3.431, 3.369, 19.633], [6.26, 2.164, 16.365], [9.616, 6.827, 18.347], [3.402, 8.694, 23.767], [7.36, 6.952, 23.393], [6.068, 4.568, 14.446], [10.026, 5.207, 22.298], [7.27, 1.854, 19.572], [9.739, 0.15, 18.2], [7.355, 3.457, 23.393], [3.367, 6.932, 21.819], [8.166, 6.922, 19.714], [3.183, 10.418, 19.644], [10.026, 8.702, 22.31], [3.361, 10.456, 21.822], [3.362, 3.443, 21.813], [3.4, 5.19, 23.773], [10.027, 1.704, 22.305], [0.959, 1.705, 23.835], [0.957, 5.205, 23.831], [7.358, 10.454, 23.401], [4.947, 3.68, 15.922], [9.92, 8.437, 16.208], [0.638, 3.454, 22.015], [2.111, 10.45, 23.41], [6.211, 8.7, 23.825], [0.64, 10.452, 22.027], [8.404, 3.505, 19.79], [5.803, 1.531, 18.211], [6.205, 5.203, 23.822], [5.619, 8.698, 15.947], [8.647, 5.211, 23.764], [8.945, 6.82, 16.376], [5.91, 8.668, 18.006], [4.612, 8.777, 20.066], [9.756, 1.687, 20.24], [2.11, 6.946, 23.404], [0.544, 1.744, 18.546], [1.802, 10.467, 18.017], [4.77, 1.704, 22.303], [9.68, 8.774, 20.165], [6.208, 1.71, 23.826], [1.842, 3.781, 18.432], [2.095, 1.694, 19.865], [4.778, 8.698, 22.3], [0.36, 5.153, 18.432], [5.885, 10.453, 22.016], [4.392, 0.066, 17.897], [2.11, 3.45, 23.402], [5.892, 6.949, 22.002], [4.104, 5.232, 20.125], [4.615, 1.66, 20.09], [1.657, 3.939, 15.662], [5.447, 9.358, 10.514], [9.38, 0.56, 15.653], [7.176, 8.65, 19.768], [2.921, 10.409, 12.346], [3.967, 7.373, 15.689], [2.753, 8.879, 14.542], [6.595, 1.802, 10.558], [0.478, 8.671, 18.4], [0.984, 2.027, 16.566], [2.61, 0.624, 16.105], [3.559, 5.209, 15.821], [9.871, 5.132, 20.226], [5.983, 0.258, 14.646], [8.436, 8.669, 13.377]]}, "structure_after_r2SCAN": {"cell_angstrom": [10.5, 10.5, 29.0], "elements": "Si Si Si O Si O Si O O O O Si Si Si Si O O Si O Si Si O O Si O Si O O Si O O Si O Si O Si Si O Si Si Si O O O O O O O O Si O O O O Si O O O O O O O O O O O O O O O O O O Hf Hf O O O O O O O O O Hf O O O O O O O O Hf O O O Hf O Hf O O Hf O Hf Hf Hf O O O Hf O O Hf Hf O O Hf O O Hf Hf O O O Hf Hf O O Hf Hf O Hf O O O O Hf Hf O O Hf O O O Y Tl Tl O O Y O O Y O Y O O Tl Tl", "tags": "1011110001110111010111011010011010000100011100000101010010010000010101112111121121112221222121112212112211222222221122221121211112112121121212211111111111111111", "positions_angstrom": [[2.861, 6.118, 11.194], [4.583, 10.281, 6.084], [5.678, 5.885, 11.109], [0.892, 8.718, 9.79], [0.641, 8.182, 11.348], [8.2, 4.022, 10.074], [7.96, 3.932, 8.47], [3.571, 0.845, 5.326], [2.392, 4.998, 7.588], [1.191, 4.039, 13.548], [5.914, 6.721, 9.706], [7.37, 5.542, 13.514], [2.43, 1.911, 5.843], [2.891, 1.256, 11.354], [5.279, 2.745, 10.42], [2.976, 0.726, 9.811], [4.439, 0.126, 7.687], [1.298, 3.706, 12.021], [9.932, 1.533, 7.343], [8.911, 3.687, 11.515], [7.929, 1.042, 11.018], [4.313, 6.408, 11.848], [4.771, 2.489, 8.865], [1.845, 9.902, 13.475], [5.523, 4.308, 10.757], [3.667, 1.329, 8.489], [3.124, 6.509, 9.649], [2.744, 3.464, 5.415], [8.448, 7.494, 6.641], [7.343, 7.673, 17.398], [1.25, 0.602, 14.315], [3.612, 7.319, 6.371], [2.478, 4.576, 11.296], [7.721, 10.218, 5.903], [0.664, 5.128, 5.723], [2.115, 6.365, 8.42], [6.062, 6.389, 8.11], [8.743, 2.111, 11.923], [2.249, 4.91, 5.964], [8.604, 1.15, 8.196], [9.87, 1.815, 5.739], [1.607, 2.152, 11.638], [9.699, 7.488, 10.838], [8.199, 6.563, 14.436], [9.361, 3.34, 5.402], [0.924, 1.578, 5.274], [7.606, 2.42, 8.011], [9.434, 7.773, 7.919], [8.337, 8.736, 5.601], [10.269, 7.592, 9.269], [4.711, 6.505, 7.25], [4.243, 2.146, 11.523], [7.852, 10.403, 7.515], [7.49, 10.157, 11.629], [9.651, 4.77, 6.145], [9.295, 4.494, 7.718], [0.615, 6.251, 8.968], [6.132, 10.405, 5.558], [3.072, 6.178, 5.315], [8.318, 4.435, 12.803], [4.128, 8.732, 5.785], [7.008, 7.414, 7.335], [8.808, 6.131, 5.811], [6.715, 4.896, 8.1], [2.352, 7.602, 7.381], [1.74, 7.09, 11.823], [8.712, 0.802, 5.16], [0.608, 9.221, 12.569], [2.51, 1.845, 7.47], [8.905, 0.822, 9.718], [6.806, 6.331, 12.159], [10.436, 4.075, 11.24], [8.661, 2.2, 23.582], [3.368, 7.602, 19.478], [8.41, 10.896, 19.471], [9.722, 3.846, 18.061], [10.566, 5.806, 16.257], [8.63, 3.951, 21.628], [3.569, 2.838, 15.211], [1.778, 7.076, 18.391], [0.976, 9.186, 23.656], [2.113, 9.228, 19.756], [7.336, 5.602, 19.416], [4.683, 3.761, 17.807], [4.785, 5.689, 22.112], [8.664, 9.193, 23.592], [8.628, 10.94, 21.636], [4.287, 7.899, 17.68], [5.905, 3.942, 21.816], [3.415, 2.193, 23.594], [8.633, 7.451, 21.627], [7.07, 10.858, 17.824], [0.66, 7.445, 21.827], [3.467, 3.846, 19.448], [6.32, 2.574, 16.211], [9.67, 7.282, 18.166], [3.416, 9.184, 23.582], [7.374, 7.442, 23.208], [6.146, 4.914, 14.34], [10.041, 5.697, 22.114], [7.317, 2.334, 19.389], [9.768, 0.622, 18.009], [7.369, 3.946, 23.208], [3.381, 7.422, 21.634], [8.216, 7.391, 19.537], [3.211, 10.889, 19.478], [10.041, 9.192, 22.125], [3.375, 10.946, 21.638], [3.376, 3.933, 21.628], [3.414, 5.68, 23.588], [10.041, 2.194, 22.12], [0.974, 2.195, 23.651], [0.971, 5.694, 23.646], [7.372, 10.944, 23.216], [4.971, 4.048, 15.768], [9.992, 8.839, 16.017], [0.653, 3.944, 21.83], [2.125, 10.94, 23.226], [6.225, 9.19, 23.64], [0.654, 10.942, 21.842], [8.449, 3.982, 19.605], [5.835, 1.975, 18.064], [6.22, 5.693, 23.638], [5.652, 9.176, 15.776], [8.661, 5.701, 23.579], [9.02, 7.235, 16.215], [5.96, 9.136, 17.842], [4.64, 9.263, 19.879], [9.798, 2.166, 20.049], [2.124, 7.436, 23.219], [0.579, 2.211, 18.379], [1.829, 10.936, 17.864], [4.784, 2.194, 22.118], [9.706, 9.246, 19.971], [6.222, 2.199, 23.641], [1.895, 4.239, 18.208], [2.129, 2.18, 19.684], [4.792, 9.188, 22.116], [0.415, 5.622, 18.264], [5.9, 10.943, 21.832], [4.423, 0.523, 17.723], [2.125, 3.94, 23.217], [5.906, 7.438, 21.818], [4.122, 5.706, 19.94], [4.645, 2.143, 19.908], [1.698, 4.354, 15.543], [5.372, 9.334, 10.746], [9.448, 1.16, 15.484], [7.207, 9.106, 19.587], [2.901, 10.448, 12.303], [4.094, 7.699, 15.558], [2.71, 8.987, 14.481], [6.579, 1.825, 10.541], [0.515, 9.13, 18.217], [1.012, 2.433, 16.366], [2.636, 1.012, 15.953], [3.6, 5.574, 15.645], [9.909, 5.609, 20.043], [6.063, 0.731, 14.525], [8.487, 9.075, 13.559]]}, "run_times": ["melt and quench of 2 cells with the learned potential PET-MAD, 64 runs (160 atoms): 2,143 to 5,660 s each on 4 vCPUs (AMD EPYC, Intel Xeon).", "r²SCAN relaxation, 124 runs (160 atoms): 97 to 1,588 s each on 16 vCPUs (AMD EPYC, Intel Xeon).", "HSE06 single point, 4 runs (160 atoms): 531 to 1,010 s each on 16 vCPUs (AMD EPYC, Intel Xeon)."]}